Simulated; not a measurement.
{"formula": "Sm(SeO3)Cl", "space_group": "Pnma", "property": "point defect", "of": {"defect": "Cl on O's site", "site": ["O", "4c", 0.2519, 0.25, 0.8145]}, "method": {"name": "r²SCAN supercell at one k-point, searched from several starting structures in PBEsol, corrected for its size, and set against HSE06's band edges", "program": "VASP 6.6.1, with our DFT code for the band edges and the permittivity, and pydefect 0.10.1 for the correction"}, "notes": ["The remaining notes are on the crystal's structure and ground state.", "Sm is calculated as trivalent, with its 4f electrons held in the core, so their moment and levels are left out. Its PAW file is pslibrary's, regenerated with an added f projector that was set by agreement with VASP.", "Sm's empty 4f level may really lie below the conduction band, and narrow the gap.", "The gap in r²SCAN is usually too narrow, unless a real 4f level lies inside it."], "caution": "Some of these results are doubtful; see the notes after them.", "values": {"stable_charges": null, "transition_levels": null, "formation_energy_with_fermi_level_at_valence_band_top_eV": null, "formation_energy_with_fermi_level_in_mid_gap_eV": null}, "structure": {"cell": {"a": 7.38, "b": 7.104, "c": 8.974}, "sites": [["Sm", "4c", 0.1087, 0.25, 0.0382], ["Se", "4c", 0.213, 0.25, 0.6308], ["Cl", "4c", 0.4438, 0.25, 0.1823], ["O", "4c", 0.2519, 0.25, 0.8145], ["O", "8d", 0.143, 0.5754, 0.0688]], "relaxed_in": "r²SCAN", "starting_structure": "a calculated one from the Materials Project"}, "ground_state": {"method": "r²SCAN", "program": "our DFT code", "energy_above_hull_meV_per_atom": 0, "magnetic_order_without_4f_moments": "none"}, "notes_on_the_results": {"notes": ["Charges from +1 to −3 were calculated, in a supercell of 48 atoms whose images lie 10.2 Å apart. There, at one mean-value k-point, away from Γ, VASP relaxed 18 defect structures with PBEsol, and then, with r²SCAN, the best at each charge that the defect held. A relaxation stops, often at its first step in the second functional, once it is predicted to gain under 4 meV more in the first or 8 meV in the second, and that gain is counted. One that runs out of steps may have up to 50 meV left. The size correction (after Kumagai and Oba) uses a static permittivity of 7.7 to 9.0 by axis. Of two sites it is on the one that is lowest at a charge of +1, by 0.32 eV in PBEsol. Its other charges were started only there, and on another site its levels may differ.", "The band edges are HSE06's, by our DFT code, 6.0 eV apart. Aligned by the mean electrostatic potential, HSE06's valence-band top lies 0.59 eV below r²SCAN's, and its conduction-band bottom 0.44 eV above r²SCAN's, whose gap is 5.01 eV with the supercell's settings. The 4f electrons of Sm are held in the core, so any band edge, level or trapping that they would bring is left out. Unless it is said below, a deep level stays put while those edges move, so its depth changes by that edge's shift.", "The defect's levels aren't settled, since at a charge of −3 the whole cell rearranged. Started from the same rearrangement, the perfect supercell gains nothing that matters in PBEsol, so the rearrangement is the defect's own, and reaches too far for this cell.", "The study goes on without counting those runs of the defect, so none of the numbers below is settled. That leaves no calculated state at a charge of −3, though one there may be stable. It may lie far lower, so any formation energy below may be far too high, and any charge beyond those that were calculated is a guess. As the Fermi level rises through the gap, the defect's charge goes from +1 to 0, then −1, then −2. (+1/0) lies 2.87 eV above the valence-band top and 3.17 eV below the conduction-band bottom. (0/−1) lies 3.51 eV above the valence-band top and 2.54 eV below the conduction-band bottom. (−1/−2) lies 4.86 eV above the valence-band top and 1.18 eV below the conduction-band bottom. A missing state could only deepen the donor level.", "At a charge of +1, it has 1 Se at 2.34 Å and 1 Sm at 2.77 Å, where O had 1 Se at 1.67 Å and 1 Sm at 2.27 Å, and lies 0.4 Å off the site. At a charge of 0, with one unpaired electron and 59% of the atoms' spin on one Se, it has 1 Sm at 2.64 Å, 2 Se at 2.86 to 3.15 Å and 2 O at 3.05 to 3.13 Å, where O had 1 Se at 1.67 Å, 1 Sm at 2.27 Å and 1 O at 2.65 Å, and lies 1.1 Å off the site. At a charge of −1, it has 1 Sm at 2.68 Å, 2 O at 2.98 to 3.07 Å, 3 Se at 3.06 to 3.27 Å and 1 Cl at 3.18 Å, where O had 1 Se at 1.67 Å, 1 Sm at 2.27 Å and 1 O at 2.65 Å, and lies 1.9 Å off the site. At a charge of −2, with one unpaired electron and 66% of the atoms' spin on one Se, it has 1 Sm at 2.71 Å, 2 O at 2.96 to 3.14 Å, 2 Se at 3.09 Å and 1 Cl at 3.15 Å, where O had 1 Se at 1.67 Å, 1 Sm at 2.27 Å and 1 O at 2.65 Å (of which 1 Se is now 3.35 Å away), and lies 2.0 Å off the site, and one Cl atom has moved 0.8 Å away from the defect's site.", "Formation energy, not settled: 1.80 eV with the Fermi level in mid-gap (−1.07 eV at the valence-band top and −1.92 eV at the conduction-band bottom), with chemical potentials, counted from the elements at 0 K, of −1.19 eV for Cl and −1.45 eV for O, in equilibrium with elemental Se, solid Sm₃O₂(SeO₃)₂Cl from OQMD and solid Sm₂O(SeO₃)₂ from OQMD. By these energies the crystal can't form from Cl₂ and O₂ at 1000 K and 1 bar (−1.20 eV for Cl and −1.10 eV for O), so the growth that needs the least of those gases is taken, whether or not it is the best. Where the energy is below zero, the defect would form until it had moved the Fermi level. The competing phases have Sm only as trivalent, so a real phase with another valence could raise the defect's least cost.", "At a charge of +1 the defect can capture an electron from the conduction-band bottom, which frees 3.17 eV. Its luminescence isn't settled, since its levels aren't, so these numbers are only for information. The atoms then move, by 8.8 amu^½ Å in mass-weighted distance, and give 1.57 eV to phonons, so the emission peaks at 1.59 eV. Of that relaxation, 0.37 eV is the correction for the cell's size, mostly for the ions' polarisation beyond it. The motion and its forces are only those within the cell. By the forces that set off that motion, the phonons' mean energy is 45 meV, and so the Huang–Rhys factor is 35. That makes the band 0.62 eV wide at half its height in the cold, and 0.75 eV at 300 K. The two states' parabolas cross 0.40 eV up, which is the classical barrier to capture without light. Any error in HSE06's gap passes into these energies.", "At a charge of −3 at least one starting structure didn't settle, or rearranged the whole cell, and is left out.", "These further numbers aren't settled. A state at a charge of −3 isn't counted, since the whole cell rearranged. If it is counted, then by r²SCAN's own states, at +1, 0, −1, −2 and −3, (−1/−3) lies 1.61 eV below the conduction-band bottom.", "At a charge of −2 it has moved so far that it is really an interstitial beside a vacancy. Only the nearest neighbours are listed, so longer bonds may be left out."], "on_the_method": {"known_error": "This sort of defect wasn't checked systematically, but donors' levels deeper than 0.1 eV were 0.4 eV from measured ones on average, and anion vacancies' 0.6 eV; formation energies were 0.5 eV off for Schottky and Frenkel pairs, nearly all in halides, and a like calculation of neutral oxygen vacancies was 0.8 eV off."}}, "run_times": {"this_property": ["Our DFT code, r²SCAN single point (24 atoms, 24 k-points): 25 s on 4 vCPUs (Intel Xeon).", "Our DFT code, HSE06 single point with band energies (24 atoms, 3×3×3 k-mesh, bands at 3 k-points): 4.9 min on 16 vCPUs (Intel Xeon).", "Our DFT code, r²SCAN single point with band energies (24 atoms, 54 k-points, bands at 4 k-points): 47 s on 4 vCPUs (Intel Xeon).", "Our DFT code, r²SCAN DFPT Γ-point phonons, permittivity and Born charges with their ground state (24 atoms, 24 k-points, 32-point k-mesh for the field's response in a reduced basis): 9.6 min on 16 vCPUs (AMD EPYC).", "pydefect, finite-size charge corrections, 20 runs: 2 to 4 s each on 4 vCPUs (AMD EPYC), summing to 51 s.", "Its runs, timed or not, include those on the perfect crystal, and any on an element, but not those behind its hull of competing phases."]}}